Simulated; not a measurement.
{"defect": "a dangling bond on N, backed by three Ga", "passivant": "O in place of the N", "place": "1.0 Å into the GaN from interface 2, the N face, (000-1), of GaN under Si₃N₄", "stack": "Si₃N₄ on the polar faces of GaN", "series": ["one dangling bond's passivants (at H162, a dangling bond on N, backed by three Ga) in a stack of Si₃N₄ on the polar faces of GaN, by the passivant", "O in place of the N on the dangling bonds in a stack of Si₃N₄ on the polar faces of GaN", "O in place of the X (X is the site's own atom), at the dangling bond that H162 leaves in a stack of Si₃N₄ on the polar faces of Al₀.₂₅Ga₀.₇₅N, and in stacks of the same bonding, by the channel's share of Al"], "model": "The clean cell has 292 atoms and is 11.5 × 11.5 Å in the plane. It repeats 12 Å of GaN and 11 Å of amorphous Si₃N₄, with no vacuum. In the plane the GaN has r²SCAN's lattice constant (a = 3.184 Å). The film is one small network of about 3.0 g/cm³, which stands in for the glass. 10% of its atoms are H, which its band edges and permittivity leave out. Interface 1 has 13 Ga–N bonds to the film. Interface 2 has seven N–Si bonds to the film, with three threefold N atoms left unbonded to it. Both faces' bonding was chosen by counting electrons, to fill every bond and to offset the crystal's polarisation. In r²SCAN the highest filled level, which lies mostly on N in the film, is 0.4 eV over the channel's valence edge. The cell has one twofold N atom, five fourfold N atoms and one fivefold Si atom. The cell is one of 48 networks that were annealed by switching bonds under a model of springs, with 21 H atoms on chosen sorts of site. The learned potential PET-MAD relaxed the lowest, and r²SCAN chose among eight for a low energy, a clean gap, a small field in the channel and a usual density. The cell was aged until 47 anneals and pushes with PET-MAD proposed nothing that r²SCAN put 0.01 eV lower. r²SCAN then relaxed its atoms and its period. A real interface has many local structures, and this is only one.", "method": "Plane-wave PAW DFT in our DFT code, with waves that fade out about a cutoff of 510 eV and end at 561, the one k-point (¼, ¼, ¼) and 0.01 eV of Gaussian smearing. The meta-GGA r²SCAN and the screened hybrid HSE06 each relaxed all the atoms, at a fixed lattice. The learned potential PET-MAD, which knows no charge, relaxed 11 starts of the bare defect and 16 with the passivant, and proposed their forms. Rough neutral single points, and then the relaxed states' orbitals, suggested which charges could be stable with the Fermi level between about 0.0 and 4.7 eV on HSE06's scale below. No charge past ±4 was tried, nor past ±2 in a cell that differs from the clean one only by an O atom or an added H. r²SCAN relaxed the likeliest forms, and any that were built by rule, with the charge +1, 0 or −1 when bare and +2, +1 or 0 with the passivant. HSE06 relaxed the lowest of them, and further starts. Each charge's lowest state was then solved again with a free spin and a search for lower electronic states. A charge counts only if it stays at the defect, and its periodic images are removed by this study's own solution of Komsa and Pasquarello's model for layered dielectrics. The single points are only of the charges that HSE06 holds. So small a cell can't show a shallow level. A layer's band edges are calculated apart, in the same functional on a k-mesh, and lined up by the potential at its inner atoms. They are the bulk material's, and lack a thin layer's confinement, though a monolayer's are those of the lone sheet. A crystal's have r²SCAN's shift from spin–orbit coupling, which nothing else has, and a glass's lie in the tails of its bands. No energy has vibrations or temperature.", "known_errors": "Against 10 measured activation energies of H₂'s reaction with dangling bonds and of the H's loss, with zero-point terms, HSE06 was 0.35 eV off on average (16% of their size). That missed our marks, but beat predicting no change between like cases. The others' mean misses were: HISS 0.36 eV (17%), r²SCAN 0.39 eV (18%). At the Si and Ge of a channel, its barriers counted from H₂ in the gas were on average 0.33 eV too low (21%), and its energies to free an H atom 0.48 eV too high (18%). Some of the measured barriers count from H₂ dissolved in the oxide, which could move that first error by 0.1 eV (6%) either way. Those are all in Si, SiGe, SiC or SiO₂, and no other material's, passivant's or step's energy was checked. r²SCAN's anharmonic X–H stretches were on average 2.6% from 12 measured ones, some of them on free surfaces. That failed our check, as it did no better between like cases than predicting no change. Against 10 measured levels of dangling bonds at Si and SiC under SiO₂, HSE06 was 0.58 eV off on average (28% of the gap). That failed our check, as it did no better between like cases than predicting no change. On Si its +1/0 levels were on average 0.31 eV too low (28%), and its 0/−1 levels 0.13 eV too high (12%). On SiC those of a C adatom over a second-layer C, which may not be the measured centre, were 2.01 eV too high (62%). On the hollow site, which was tried afterwards, its +1/0 level was 0.43 eV too low (13%), and its 0/−1 level 0.92 eV too high (28%). Against 46 measured levels of main-group defects in bulk crystals, placed in the middle of such stacks' channels, HSE06 gave a value for 43, and was 0.13 eV off on average (7% of the gap). That missed our marks, but beat predicting no change between like cases. Against 24 measured levels of transition metals placed likewise, HSE06 was 0.18 eV off on average (13% of the gap). That passed our check. Against 9 measured levels in insulators, which are less surely assigned, HSE06 gave a value for 7, and was 0.54 eV off on average (8% of the insulator's calculated gap), mostly too low. That missed our marks, but beat predicting no change between like cases. Against 36 measured valence offsets at insulators, HSE06 was 0.73 eV off on average (36% of their size), mostly too low. That missed our marks, but beat predicting no change between like cases. HSE06's isotropic hyperfine couplings were a median of 22% from 9 measured ones. That missed our marks, but beat predicting no change between like cases. This stack's HSE06 barrier for holes from amorphous Si₃N₄ into GaN, at its (0001) face, is 0.10 eV (23%) over the median of 4 laboratories' measurements, which span 1.6 eV. This stack's HSE06 barrier for holes from GaN into amorphous Si₃N₄, at its (000-1) face, is 0.51 eV (11% of the latter layer's calculated gap) under the median of 2 laboratories' measurements. At the nitride's K centre (a dangling bond on Si with three N behind it), HSE06 had the neutral's spin on that Si, as measured, at 6 of 6 sites, and the measured negative U at 2 of 6 sites (with no value at 1). The mean of its two levels was 1.22 eV too low (27% of the gap). This is no independent check. A 4×4 k-mesh moved r²SCAN's formation energies of seven defects by up to 0.03 eV (about 1%) in a stack on Si that is 12 Å wide, and a Si vacancy's by 0.18 eV (about 5%) in one of 11 Å. The search for forms had one round unless the method says two, and it can miss a lower one, above all in a glass. After one round, a harder search put some charge over 0.1 eV lower in r²SCAN in 18 of 70 random defects, by 0.55 eV on average (19% of those formation energies) and up to 1.3. After two, a third round did so in 8 of 50 others, by 0.47 eV on average (23% of those formation energies) and up to 1.0. A state with fewer than two unpaired electrons had our DFT code's light search for lower electronic states, and its standard one lowered none of 180 such states. In 139 defects, VASP's r²SCAN levels on the same structures differed by 0.02 eV on average (0.8% of the first layer's HSE06 gap). In 73 cases drawn at random, a wider search from another seed found a passivated form over 0.1 eV lower in r²SCAN for 21, by up to 3.44 eV (74% of its binding energy). In 69 cases, VASP's r²SCAN binding energy on the same structures differed by 0.03 eV on average (0.5%).", "notes": ["In HSE06 the valence band of amorphous Si₃N₄ reaches into the gap of GaN, to 0.28 eV, so a level or a Fermi level under that lies in that band.", "With the passivant: None of the other charges that were tried gave HSE06 a deep level in that range. This cell can't show a shallow level."], "conventions": "Edges, levels and orbitals count from each functional's own valence edge of GaN, where that layer comes nearest to the bare defect. A built-in field makes that edge vary with depth, which moves any energy that changes the charge. A binding energy is what it takes to remove the passivant, and a reaction energy is negative where passivation gives energy off. An energy at an edge or at mid-gap has the Fermi level there in GaN, and each defect in its lowest held charge. Atoms keep their numbers in the clean stack, added ones follow those, and z runs across the layers. Each near atom is at its periodic image nearest the defect, so a bond may cross the cell's edge. An IAO charge is an atom's charge in our DFT code's intrinsic atomic orbitals.", "band_edges_eV": {"HSE06": {"GaN": {"valence": 0.0, "conduction": 3.21}, "amorphous Si₃N₄": {"valence": 0.28, "conduction": 4.72}}, "HISS": {"GaN": {"valence": 0.0, "conduction": 4.06}, "amorphous Si₃N₄": {"valence": 0.21, "conduction": 5.49}}, "TASK": {"GaN": {"valence": 0.0, "conduction": 3.11}, "amorphous Si₃N₄": {"valence": 0.36, "conduction": 4.87}}, "r²SCAN": {"GaN": {"valence": 0.0, "conduction": 2.36}, "amorphous Si₃N₄": {"valence": 0.37, "conduction": 3.92}}, "G₀W₀ from HSE06, in the bulk crystal, on HSE06's scale, with no like correction to the defect's levels": {"known_error": "G₀W₀'s edges aren't shown to be better than the hybrids'. It has no vertex terms or vibrations, its gap of Si is 1.41 eV, or 26% over the 1.12 measured at room temperature, and a start from r²SCAN made seven crystals' gaps 6 to 15% narrower.", "GaN": {"valence": -0.8, "conduction": 3.11}}}, "reaction_energy_at_mid-gap_eV": {"exchanging atoms with O₂ molecules and N₂ molecules": {"HSE06": -4.13, "HISS": -4.21, "r²SCAN": -3.96}}, "effect on the gap of GaN": {"bare, it has a deep level in the gap; with the passivant, it is neutral across the gap": ["HSE06", "HISS", "r²SCAN"]}, "lowest_held_charges_as_the_Fermi_level_rises_through_that_gap": {"bare": {"HSE06": ["0", "−1"], "HISS": ["0", "−1"], "TASK": ["0", "−1"], "r²SCAN": ["0", "−1"]}, "passivated": {"HSE06": ["0"], "HISS": ["0"], "r²SCAN": ["0"]}}, "charge_transition_levels_eV": {"bare": {"0/−1": {"HSE06": 1.32, "HISS": 1.76, "TASK": 0.79, "r²SCAN": 0.84}}, "passivated": "No deep level was found."}, "agreement_of_the_functionals": {"all_give_the_reaction_with_the_elements_one_sign": true, "all_give_one_effect_on_the_gap": true}, "bare_at_mid-gap_in_HSE06": [{"charge": "−1", "net_spin_moment_mu_B": 0, "atoms": [{"atom": "N15", "bonds_angstrom": {"Ga29": 1.838, "Ga30": 1.85, "Ga22": 1.86}, "bond_angles_degrees": [111.2, 113.4, 114.5], "iao_charge": -0.93, "iao_charge_in_the_clean_stack": -0.83}], "largest_move_of_a_host_atom_angstrom": {"within 5 Å": 0.12, "beyond": 0.04}, "localised_orbitals": [{"eV": 0.89, "spin": "both", "filling": 1.0, "share_on_the_near_atoms": 0.87, "largest_shares": {"N15": 0.52, "N173": 0.11}}], "included_correction_for_periodic_images_eV": 0.11}], "passivated_in_HSE06": [{"charge": "0", "net_spin_moment_mu_B": 0, "atoms": [{"atom": "O293", "bonds_angstrom": {"Ga29": 1.879, "Ga30": 1.898, "Ga22": 1.914}, "bond_angles_degrees": [112.8, 114.9, 118.1], "iao_charge": -0.74}], "new_bonds_angstrom": {"Ga22–O293": 1.91, "Ga29–O293": 1.88, "Ga30–O293": 1.9}, "largest_move_of_a_host_atom_angstrom": {"within 5 Å": 0.07, "beyond": 0.02}, "included_correction_for_periodic_images_eV": 0.0, "near_atoms_angstrom": {"O293": [0.0, 0.0, 0.0], "Ga29": [-0.41, -1.79, 0.4], "Ga30": [-1.31, 1.33, 0.37], "Ga22": [1.77, 0.55, 0.48], "N45": [-1.34, 1.3, 2.36], "N44": [-0.45, -1.8, 2.37], "Ga60": [-0.03, 0.01, 3.03], "N37": [1.75, 0.49, 2.44], "N1": [2.16, 2.25, -0.08], "N3": [0.95, -2.99, -0.41], "N6": [3.07, -0.78, -0.1], "N13": [-2.24, -2.26, -0.02], "N9": [-0.83, 3.04, -0.5], "N14": [-3.11, 0.75, 0.06], "H174": [-2.29, -2.08, -1.03], "N173": [-2.12, -0.71, -2.55], "H164": [3.12, -0.77, -1.12]}}], "charges_tried_and_not_held_with_the_passivant": {"HSE06": {"+1": "the charge or a change of bonds went elsewhere in the stack"}, "r²SCAN": {"+2": "a hole lay in the stack's own filled states, wholly or in part", "+1": "a hole lay in the stack's own filled states, wholly or in part"}}, "run_times": ["r²SCAN relaxation in our DFT code, 5 runs (291 to 292 atoms): 60 to 600 s each on 16 vCPUs (AMD EPYC, Intel Xeon).", "search of the defect's forms with the learned potential PET-MAD, 2 runs (291 atoms): 276 to 285 s each on 16 vCPUs (AMD EPYC, Intel Xeon).", "r²SCAN single point with a search for lower states in our DFT code, 3 runs (291 to 292 atoms): 124 to 434 s each on 16 vCPUs (AMD EPYC).", "r²SCAN rough single points on the proposed forms in our DFT code, 3 runs (291 atoms): 33 to 126 s each on 16 vCPUs (AMD EPYC).", "HSE06 relaxation in our DFT code (292 atoms): 520 s on 16 vCPUs (AMD EPYC).", "HSE06 single point with a search for lower states in our DFT code (292 atoms): 599 s on 32 vCPUs (AMD EPYC).", "HSE06 relaxation in our DFT code, 3 runs (291 atoms): 24 to 36 s each on one H200.", "HSE06 single point with a search for lower states in our DFT code, 2 runs (291 atoms): 38 to 41 s each on one H200.", "HISS single point with a search for lower states in our DFT code, 2 runs (291 atoms): 54 to 61 s each on one H200.", "HISS single point with a search for lower states in our DFT code (292 atoms): 620 s on 32 vCPUs (AMD EPYC).", "TASK single point with a search for lower states in our DFT code, 3 runs (291 to 292 atoms): 135 to 373 s each on 16 vCPUs (AMD EPYC, Intel Xeon).", "r²SCAN relaxation in our DFT code, 5 runs (291 atoms): 11 to 24 s each on one H100.", "r²SCAN single point with a search for lower states in our DFT code (291 atoms): 13 s on one H100.", "HSE06 relaxation in our DFT code, 2 runs (291 atoms): 17 to 56 s each on one H100.", "HSE06 single point with a search for lower states in our DFT code (291 atoms): 39 s on one H100.", "HISS single point with a search for lower states in our DFT code (291 atoms): 60 s on one H100."]}